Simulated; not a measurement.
{"formula": "Y2Mg2Cu15", "space_group": "R-3m", "property": "orbital make-up of the electronic states", "method": {"name": "r²SCAN, with Löwdin's projections of the states", "program": "our DFT code", "known_error": "In our tests on 61 crystals, our DFT code and VASP agreed within 0.05 eV on a centre and 1 point on a share nine times in ten, but another choice of orbitals often changes a share by 10 to 60% of itself, and typically moves a centre by 0.1 eV, or by 0.3 for an early metal's d and 0.7 for a metal's p."}, "notes": ["Our DFT code projects the states on free atoms' orbitals, made orthogonal by Löwdin's method, and our own script averages over energy, so counts and shares are approximate.", "A shell's centre is the mean energy of the middle 80% of its filled states, over all its element's atoms, and its marks are the means around their 10% and 90% points. Its count includes its share of the bonds, so a formally empty shell has one too.", "Energies are from the Fermi level, and states are counted down to −12 eV, or −17 for Y 4d. A shell may have gaps between its marks, so its centre is a mean and needn't be a level. Weight in a distant band can pull a mark far out, and the centre too.", "Densities of states are of both spins, and are converged to about 5%, except beside narrow peaks and in dips. Those at the Fermi level are averaged over about 0.1 eV, so beside a steep edge they take in its tail.", "The d shell of Y is wide enough to take in part of the neighbours' states, so its weight in the filled states and at the Fermi level can be too high."], "caution": "Some of these results are doubtful; see the notes after them.", "values": {"filled_shells": {"Y 4d": {"electrons_per_atom": 2.3, "centre_eV": -2.61, "lower_mark_eV": -5.4, "upper_mark_eV": -0.2}, "Cu 3d": {"electrons_per_atom": 9.8, "centre_eV": -3.18, "lower_mark_eV": -4.4, "upper_mark_eV": -2.1}}, "states_at_the_fermi_level_per_eV_per_atom": 0.52, "mean_states_per_eV_per_atom_in_ranges_from_the_fermi_level": {"−1.5 to 0 eV": 0.38, "−0.3 to 0 eV": 0.45, "0 to 0.3 eV": 0.55, "0 to 1.5 eV": 0.42}, "shares_at_the_fermi_level_percent": {"Y 4d": 27, "Cu 3d": 21, "the rest": 52}, "states_at_the_fermi_level_per_eV_per_atom_of_its_element": {"Y 4d": 1.34, "Cu 3d": 0.13}}, "structure": {"cell": {"a": 8.549, "c": 12.64}, "sites": [["Y", "6c", 0, 0, 0.3524], ["Mg", "6c", 0, 0, 0.1045], ["Cu", "9d", 0.5, 0, 0.5], ["Cu", "18f", 0.3005, 0, 0], ["Cu", "18h", 0.1648, 0.8352, 0.4876]], "relaxed_in": "r²SCAN", "starting_structure": "a calculated one from the Alexandria database"}, "ground_state": {"method": "r²SCAN", "program": "our DFT code", "energy_above_hull_meV_per_atom": 45, "magnetic_order": "none"}, "notes_on_the_results": {"notes": ["Within 1.5 eV of the Fermi level the density of states, per eV and atom and averaged over about 0.1 eV, is highest (0.55) at +0.15 eV. Within 1.5 eV of the Fermi level it is lowest (0.31) at +1.35 eV.", "The rest of the states lies in shells that aren't named, such as most elements' outer s, or in no orbital, as between the atoms. At the Fermi level it is so large that the named shells are a poor description. Most metals' empty p shells aren't projected on, so their neighbours' counts and shares take in part of that weight."]}, "run_times": {"this_property": ["Our DFT code, r²SCAN single point with density of states (19 atoms, 6×6×6 k-mesh, 11×11×11 k-mesh for the density of states): 64 s on 16 vCPUs (Intel Xeon)."]}}